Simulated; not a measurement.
{"formula": "K2Li2P2O7", "space_group": "C2/c", "property": "electric field gradients and quadrupole couplings", "method": {"name": "r²SCAN", "program": "dft", "known_error": "In our tests on 74 crystals, 83 quadrupole couplings of various elements lay typically 10% from the measured ones, and within 25% four times in five, though small ones can be far off."}, "notes": ["The gradients are for atoms at rest. Vzz is the tensor's principal value of largest size. A coupling is the size of eQVzz/h, for the isotope's tabulated quadrupole moment Q (Stone, IAEA, INDC(NDS)-0833, 2021). A site's number counts its element's sites in the structure's order.", "The remaining notes are on the crystal's structure and ground state.", "The gap in r²SCAN is typically 20 to 30% too narrow, by our tests."], "structure": {"cell": {"a": 9.809, "b": 5.511, "c": 13.408, "beta": 110.29}, "sites": [["K", "8f", 0.0836, 0.1538, 0.1395], ["Li", "8f", 0.2137, 0.3698, 0.5709], ["P", "8f", 0.0863, 0.3515, 0.8652], ["O", "4e", 0, 0.5216, 0.25], ["O", "8f", 0.0282, 0.3027, 0.5852], ["O", "8f", 0.1597, 0.1246, 0.8438], ["O", "8f", 0.191, 0.4469, 0.422]], "relaxed_in": "r²SCAN", "starting_structure": "a calculated one from the Open Quantum Materials Database"}, "values": {"sites": {"K": {"Vzz_1e21_V_per_m2": 1.99, "asymmetry": 0.76, "isotope": "39K", "quadrupole_coupling_size_MHz": 2.91, "highest_NQR_line_MHz": 1.59}, "Li": {"Vzz_1e21_V_per_m2": -0.096, "asymmetry": 0.16, "Vzz_axis": "at 27° to its shortest bond (to O)", "isotope": "7Li", "quadrupole_coupling_size_MHz": 0.092, "highest_NQR_line_MHz": 0.046}, "P": {"Vzz_1e21_V_per_m2": 6.59, "asymmetry": 0.12}, "O1": {"Vzz_1e21_V_per_m2": 12.3, "asymmetry": 0.54, "isotope": "17O", "quadrupole_coupling_size_MHz": 7.6, "highest_NQR_line_MHz": 2.17}, "O2": {"Vzz_1e21_V_per_m2": 8.31, "asymmetry": 0.25, "isotope": "17O", "quadrupole_coupling_size_MHz": 5.14, "highest_NQR_line_MHz": 1.53}, "O3": {"Vzz_1e21_V_per_m2": 8.53, "asymmetry": 0.09, "isotope": "17O", "quadrupole_coupling_size_MHz": 5.28, "highest_NQR_line_MHz": 1.58}, "O4": {"Vzz_1e21_V_per_m2": 8.53, "asymmetry": 0.07, "isotope": "17O", "quadrupole_coupling_size_MHz": 5.28, "highest_NQR_line_MHz": 1.58}}}, "ground_state": {"method": "r²SCAN", "program": "dft", "energy_above_hull_meV_per_atom": 0, "magnetic_order": "none"}, "run_times": {"this_property": ["r²SCAN single point with electric field gradients (26 atoms, 120 k-points): 15 s on 16 vCPUs (Intel Xeon)."]}}